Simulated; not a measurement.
{"material": "amorphous Zr₇₆Si₁₅Sr₉ oxide", "nominal_atomic_percent": {"O": 65.64, "Si": 5.15, "Sr": 3.09, "Zr": 26.12}, "how_its_cells_were_made": "The learned potential PET-MAD-S 1.6 cooled 6 melts of about 100 atoms (starting temperature 3600 to 4200 K) at 79 to 92 K/ps, with its pressure corrected to DFT's, to 45% of their starting temperature, and then to 300 K in a few ps. VASP, in r²SCAN+rVV10 without spin, then relaxed each glass's atoms and volume at 0 K. Springs kept the hot anions from pairing. So fast a quench leaves more disorder than a real glass has, and the composition may really crystallise or unmix.", "cell": "Number 4 of 6. One cell's values scatter about the glass's.", "atoms_in_the_cell": {"O": 65, "Si": 5, "Sr": 3, "Zr": 26}, "structure": {"method": "A learned potential's quench, last relaxed in r²SCAN+rVV10 by our DFT code.", "cubic_cell_side_angstrom": 10.869, "positions_angstrom": {"O": [[2.08, 1.01, 2.73], [5.76, 4.2, 4.88], [2.95, 9.69, 9.11], [10.21, 8.48, 10.34], [0.28, 6.01, 8.07], [3.79, 9.24, 3.36], [3.42, 10.65, 0.84], [6.08, 0.28, 8.22], [8.01, 6.23, 2.15], [0.51, 2.85, 8.08], [4.13, 0.77, 6.47], [8.83, 0.76, 1.97], [8.55, 2.93, 5.32], [5.45, 5.81, 2.53], [2.13, 6.54, 3.61], [4.59, 8.58, 7.13], [0.24, 10.62, 1.11], [10.8, 1.78, 4.28], [7.1, 0.03, 0.1], [8.36, 9.9, 9.07], [10.75, 6.22, 2.38], [6.2, 6.46, 6.44], [3.62, 3.91, 7.44], [8.47, 5.22, 7.7], [3.2, 4.42, 4.68], [8.36, 6.2, 10.27], [9.86, 8.74, 2.17], [2.39, 6.31, 6.34], [4.28, 6.51, 8.45], [8.21, 5.57, 5.07], [5.1, 8.0, 0.94], [2.19, 4.96, 9.23], [6.35, 0.03, 3.13], [6.18, 2.1, 6.34], [7.13, 2.48, 10.43], [1.79, 7.6, 9.58], [10.55, 7.45, 5.03], [6.91, 8.4, 4.05], [10.86, 4.41, 5.94], [1.29, 9.15, 6.88], [7.83, 8.34, 0.42], [0.59, 9.77, 4.24], [6.14, 4.06, 8.2], [10.38, 0.41, 6.79], [1.91, 8.4, 1.63], [6.01, 5.05, 10.58], [8.82, 10.25, 4.43], [4.39, 6.86, 4.52], [6.94, 3.3, 2.43], [6.51, 10.4, 5.71], [9.29, 8.04, 7.14], [9.59, 0.88, 10.09], [1.21, 3.18, 0.5], [3.07, 6.01, 1.05], [4.12, 2.06, 4.02], [6.52, 7.74, 8.77], [0.28, 5.85, 10.83], [3.9, 2.82, 10.05], [3.09, 3.55, 2.11], [0.69, 3.99, 3.11], [9.46, 3.71, 10.55], [8.52, 2.58, 7.95], [1.59, 0.93, 10.11], [2.01, 2.53, 5.96], [4.9, 1.77, 1.61]], "Si": [[5.47, 7.29, 7.61], [1.09, 6.15, 9.49], [3.04, 6.03, 4.87], [7.19, 10.01, 4.26], [5.73, 0.54, 6.68]], "Sr": [[9.15, 4.16, 3.21], [1.99, 0.61, 7.67], [5.26, 9.63, 9.99]], "Zr": [[2.73, 8.14, 7.8], [1.65, 4.38, 7.23], [10.15, 2.34, 6.27], [6.58, 6.65, 0.81], [1.49, 4.97, 1.54], [7.25, 4.01, 6.42], [10.51, 0.21, 3.03], [10.36, 9.43, 5.99], [9.08, 10.07, 0.39], [10.84, 2.42, 9.99], [9.77, 6.11, 6.36], [5.04, 3.71, 2.89], [2.9, 1.93, 0.57], [9.58, 7.03, 0.96], [6.95, 1.5, 1.47], [7.76, 1.06, 9.11], [4.06, 0.17, 2.86], [4.46, 4.56, 9.27], [6.47, 6.51, 4.37], [1.74, 9.67, 0.02], [3.78, 7.44, 2.33], [1.88, 2.69, 3.87], [8.53, 7.98, 9.01], [4.28, 2.83, 5.9], [0.58, 7.94, 3.25], [7.83, 4.3, 9.56]]}}, "density": {"method": "The volume that VASP's r²SCAN+rVV10 gave after the learned potential's quench.", "known_error": "It was 4% from the measured density (root mean square) in 45 oxide glasses and dense films.", "g_per_cm3": 4.93}, "thermal_conductivity": {"method": "Calculated by the harmonic theory of Allen and Feldman, in r²SCAN+rVV10 without spin, by our plane-wave PAW DFT code. That relaxed the cell's atoms again at its volume, to 0.003 eV/Å, and found its force constants by perturbation theory, at 500 eV and Γ. They were interpolated to 4×4×4 wavevectors, with the long-ranged forces of the Born charges. A mode's diffusivity sums its couplings to the others by the heat flux, and we gave that sum's delta function a Gaussian's standard deviation of 1.2 meV, which is four spacings of the lower half of the modes. The modes have Bose–Einstein statistics, and the structure is frozen at every temperature. Anharmonicity, the long free paths of sound waves, any electrons' heat and a film's interfaces are left out.", "known_error": "It usually reads low, and it failed its check on films. For about 55 bulk oxide glasses at room temperature, it gave a median 0.8 of the measured value, and 0.65 to 1.1 for eight in ten. About a quarter of those were measured as diffusivities, which we multiplied by our own heat capacities. For 19 oxide and nitride films the median was 0.8 too, but that range was 0.5 to 1.6, and it predicted the changes between one laboratory's films no better than assuming none. In–Zn and In–Ga–Zn oxides read 0.45 to 0.75, and no oxide of Hf or Zr could be checked. Other temperatures are nearly unchecked, and the cold values can be much lower still, as Si₃N₄'s was at 100 K.", "at_300_k_w_per_m_k": 0.9, "along_x_y_and_z_at_300_k_w_per_m_k": [0.918, 0.918, 0.863], "by_temperature_w_per_m_k": {"100 K": 0.439, "150 K": 0.62, "200 K": 0.748, "250 K": 0.837, "300 K": 0.9, "400 K": 0.978, "500 K": 1.02, "600 K": 1.05}}, "dielectric_response": {"method": "Perturbation theory in r²SCAN+rVV10 by our DFT code, on a shifted 2×2×2 mesh, with the ions' part from the harmonic modes at Γ. One soft mode can dominate that part in a cell.", "known_error": "These weren't themselves checked against measurements. In 356 oxide cells both constants were a median 2% above those of a method in VASP, whose static constant erred by about 25% against measured oxides. That one was 1.6 to 1.8 times too high for five of nine films with much La or Zr, and only 0.4 to 0.6 of the four highest measured constants, those of Nb₂O₅, SrTa₂O₆, LaLuO₃ and a bismuth borate.", "electronic_dielectric_constant": 4.13, "static_dielectric_constant": 18.8, "mean_born_charges_e": {"O": -2.41, "Si": 3.57, "Sr": 2.63, "Zr": 5.02}}, "run_times": ["r²SCAN+rVV10 relaxation, perturbation theory with a field and Allen–Feldman sums in our DFT code (99 atoms): 551 s on 16 vCPUs (AMD EPYC)."]}